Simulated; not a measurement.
{"material": "amorphous Hf₃₈Si₃₂Y₃₀ oxynitride with 24% N", "family": "amorphous high-κ oxides", "design": {"base": "Y", "second": "Hf", "second_percent": 38, "third": "Si", "third_percent": 32, "fourth": null, "fourth_percent": 0, "nitrogen": 24}, "nominal_atomic_percent": {"Hf": 14.33, "N": 14.95, "O": 47.34, "Si": 12.07, "Y": 11.31}, "method": "The learned potential PET-MAD-S 1.6 cooled 6 melts of about 99 atoms (starting temperature 4200 to 4500 K) at 92 to 98 K/ps, with its pressure corrected to DFT's, to 45% of their starting temperature, and then to 300 K in a few ps. r²SCAN+rVV10 then relaxed each glass's atoms and volume at 0 K. Springs kept the hot anions from pairing. So fast a quench leaves more disorder than a real glass has, and the composition may really crystallise or unmix. VASP then calculated the cells in r²SCAN+rVV10 at one k-point, without spin. A cell counts as relaxed if no force is over 0.15 eV/Å. A learned potential proposes how the ions follow a strain or a field, and directions in which it slides are pinned. That can leave one cell's modulus a fifth too high. The moduli are Voigt's averages, an upper bound. Neighbours are counted within 1.32 times the cation's usual distance to its three nearest anions, and their means are over the cations. The mean bond length averages each kind of bond's median. The formation energy is from the elements' crystals and molecules, whose runs had their own cutoff and k-meshes, with no correction. The electrons' responses are plain r²SCAN's. The spectrum is of independent electrons on a finer mesh, with the empty bands raised by HSE06's shift. Tauc's line is fitted where α is 30,000 to 200,000 per cm, and no gap is given where it ends well below the cells' lowest transitions. The index is at 633 nm, from ε∞ in a finite field, with that spectrum's dispersion.", "check_against_measurements": {"summary": "Against measurements on dense films and bulk glasses of oxides and oxynitrides, this method's mean error, and its root-mean-square error in a change, were: density 1% low and 5% (45 cases); Young's modulus 18% low and 21% (29 cases); index 1% high and 3% (34 cases); dielectric constant κ 3% low and 37% (76 cases); Tauc gap 13% low and 23% (31 cases, and 1 with no value). Over amorphous materials of all sorts, they were 1% high and 2% for 50 bond lengths, and 1% high and 13% for 53 coordination numbers. No formation energy or thermal conductivity was compared.", "properties": {"density": {"bar": "met", "least_change_taken_as_resolved": "12%"}, "Young's modulus": {"bar": "missed, with an error in a change of 21% (23% among films), against a bar of 11% and 64% for predicting no change", "least_change_taken_as_resolved": "26%"}, "refractive index": {"bar": "missed, with an error in a change of 4.1% among films, against a bar of 3.5% and 19% for predicting no change", "least_change_taken_as_resolved": "7%"}, "dielectric constant κ": {"bar": "missed, with an error in a change of 37% (45% among films), against a bar of 15% and 90% for predicting no change", "least_change_taken_as_resolved": "57%"}, "Tauc gap": {"bar": "missed, with an error in a change of 23%, against a bar of 9% and 39% for predicting no change", "least_change_taken_as_resolved": "26%"}, "mean bond length": {"bar": "missed, with an error in a change of 2.7% among films, against a bar of 2% and 22% for predicting no change", "least_change_taken_as_resolved": "4%"}, "mean coordination number": {"bar": "missed, with an error in a change of 13% (15% among films), against a bar of 10% and 69% for predicting no change", "least_change_taken_as_resolved": "17%"}}}, "density_g_per_cm3": {"mean": 6.238, "standard_error": 0.021, "cells": 6}, "youngs_modulus_gpa": {"mean": 129.652, "standard_error": 4.437, "cells": 6}, "refractive_index": {"mean": 2.032, "standard_error": 0.004, "cells": 4}, "static_dielectric_constant": {"mean": 15.099, "standard_error": 0.954, "cells": 4}, "tauc_gap_ev": {"mean": 4.317, "standard_error": 0.068, "cells": 4}, "mean_coordination": {"mean": 5.5, "standard_error": 0.033, "cells": 6}, "mean_bond_length_angstrom": {"mean": 2.089, "standard_error": 0.004, "cells": 6}, "formation_energy_ev_per_atom": {"mean": -3.032, "standard_error": 0.011, "cells": 6}, "reuss_lower_bound_on_youngs_modulus_gpa": 120.192, "neighbours": {"Hf": {"N": {"number": 1.682, "median_distance_angstrom": 2.141}, "O": {"number": 4.271, "median_distance_angstrom": 2.102}}, "N": {"Hf": {"number": 1.607, "median_distance_angstrom": 2.141}, "Si": {"number": 1.146, "median_distance_angstrom": 1.707}, "Y": {"number": 0.944, "median_distance_angstrom": 2.406}}, "O": {"Hf": {"number": 1.292, "median_distance_angstrom": 2.102}, "Si": {"number": 0.665, "median_distance_angstrom": 1.648}, "Y": {"number": 1.256, "median_distance_angstrom": 2.323}}, "Si": {"N": {"number": 1.417, "median_distance_angstrom": 1.707}, "O": {"number": 2.597, "median_distance_angstrom": 1.648}}, "Y": {"N": {"number": 1.254, "median_distance_angstrom": 2.406}, "O": {"number": 5.269, "median_distance_angstrom": 2.323}}}, "spectrum": {"note": "Near and below the gap it includes the defect states that so fast a quench leaves.", "photon_energy_ev": [3.3, 3.8, 4.3, 4.8, 5.3, 5.8, 6.3, 6.8, 7.3], "epsilon_2": [0.0, 0.001, 0.03, 0.207, 0.886, 1.577, 2.255, 2.97, 3.545]}, "notes_on_the_results": {"remarks": ["HSE06's highest filled and lowest empty levels at Γ, which may be a defect's, lie 4.37, 4.03, 4.05, 3.75 eV apart in the cells. It puts the six levels on each side of the gap 0.92 eV further apart, on average, than r²SCAN does.", "Tauc's line is fitted to the cells' mean r²SCAN spectrum of independent electrons, raised by that much, where α is 30,000 to 200,000 cm⁻¹. α first reaches 10,000 cm⁻¹ at 4.55 eV and 100,000 cm⁻¹ at 5.35 eV.", "The cells' own indices are 2.040, 2.020, 2.037, 2.032, and those cells' mean density is 6.236 g/cm³."]}, "run_times": ["melt and quench on the learned potential PET-MAD-S 1.6 (with VASP's single points, to correct its pressure), 6 runs (98 to 101 atoms): 4,198 to 5,145 s each on 4 vCPUs (Intel Xeon).", "r²SCAN+rVV10 relaxation in VASP, 6 runs (98 to 101 atoms): 398 to 972 s each on 16 vCPUs (AMD EPYC, Intel Xeon).", "r²SCAN response to a field in VASP, 4 runs (98 to 101 atoms): 1,410 to 1,757 s each on 16 vCPUs (AMD EPYC).", "r²SCAN+rVV10 force constants in VASP, 4 runs (98 to 101 atoms): 646 to 1,360 s each on 16 vCPUs (AMD EPYC).", "r²SCAN+rVV10 elastic constants in VASP, 6 runs (98 to 101 atoms): 787 to 1,191 s each on 16 vCPUs (AMD EPYC, Intel Xeon).", "HSE06 levels in VASP, 4 runs (98 to 101 atoms): 176 to 293 s each on 16 vCPUs (AMD EPYC, Intel Xeon).", "r²SCAN optical spectrum in VASP, 4 runs (98 to 101 atoms): 579 to 806 s each on 16 vCPUs (AMD EPYC)."]}